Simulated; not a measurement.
{"material": "amorphous In₀.₈La₀.₂O₁.₅ on monolayer MoTe₂", "family": "amorphous insulators on monolayer channels", "design": {"channel": "MoTe2", "host": "In", "guest": "La", "share": 0.2, "nitrogen": 0}, "what": "one periodic stack of amorphous In₀.₈La₀.₂O₁.₅ and monolayer MoTe₂, with two interfaces", "formula": "In48La12Mo12H8O94Te24", "method": "A stack is periodic, with one perfect trigonal prismatic sheet of 12 formula units between the two faces of a film of the insulator. The film was melted and quenched alone by the learned potential PET-MAD, with every mass set to 25 u, and four hydrogens on each face, which extra anions balance (two H₂O in an oxide). Restraints kept it within 21 Å, the anions apart, and each hydrogen on an anion near its face. That potential, with D3's dispersion, laid the sheet on the film and set the stack's height. Then r²SCAN+rVV10 relaxed its atoms for up to about eight steps at Γ, and r²SCAN at one other k-point lined up the sheet and the film's middle by the potentials at their atoms. The insulator's edges are medians over 6 cells of the glass alone, which PET-MAD quenched and r²SCAN relaxed. They are from PBE0 with 1/ε∞ of exact exchange, in one snapshot of PET-MAD's zero-point and 300 K vibrations. The sheet is cut from the 2H crystal, as r²SCAN+rVV10 relaxes that. Its edges are the free sheet's in HSE06, each moved as spin–orbit coupling moves r²SCAN's. The code is our DFT code, but for the crystal, the spin–orbit shifts and the glass's ε∞, which are VASP's.", "check_against_measurements": {"summary": "This method failed its check, against 20 barriers for holes by photoemission on MoS₂ and WS₂ of one or more layers. A change of insulator was 1.31 eV off (root mean square), where 0.5 was allowed and predicting no change gives 1.28. The values were 1.0 eV off, and the worst, one each of TiO₂ and ZnO, 2.5 eV. Three changes of channel on silica were 0.95 eV off, against 0.57. Six conduction edges by internal photoemission were from 0.4 eV too low to 1.4 eV too high. These figures are from before hydrogen was tethered to the anions in the melt. The channel's gap, which the barrier for electrons subtracts, is unchecked, as are the density, the permittivity and the bonds.", "properties": {}}, "caveats": ["The barriers rest on the dipoles of the film's faces, which the potential and the assumed amount of hydrogen set, and the standard errors leave that out. The potential feels no long-range field, and nothing keeps a film unpolarised. So a stack's barriers are for the film's middle, between faces whose own can differ by 2 eV. An insulator that is grown on a sheet may meet it quite differently, and its screening of the sheet's gap isn't included.", "A stack has a gap if r²SCAN gives it over 0.3 eV at its one k-point. The others are averaged in, and the mean is unsound if they are the majority.", "By our own rule, a cell is partly crystallised if its cations' strongest Bragg peak is over half a perfect crystal's. Glassy ones have 0.15 to 0.4 of it, and some lie between.", "The hybrid's gaps of these glasses can miss those of real films by about 2 eV either way. Silica's is 9.9 eV against a measured 8.9 (Afanas'ev and Stesmans, 2000).", "The quick quench leaves defects in some films, such as molecules of water, or silicon with under four anions."], "this_stack": {"electron_barrier_ev": -0.293, "hole_barrier_ev": 2.1, "r2scan_gap_at_one_k_point_ev": 1.121}, "mean_of_all_stacks": {"electron_barrier_ev": 0.03, "hole_barrier_ev": 1.776, "percent_with_a_gap": 100.0}, "partly_crystallised": false, "strongest_bragg_peak_of_the_cations": 0.192, "closest_pair_across_without_hydrogen": {"atoms": "Te–O", "angstrom": 2.82}, "hydrogens_on_no_anion": 0, "oxygens_with_two_or_more_hydrogens": 0, "quench_ps": 15.6, "structure_from_learned_potential": {"lattice_angstrom": [[12.271, 0.0, 0.0], [-6.135, 10.627, 0.0], [0.0, 0.0, 26.373]], "sites_fractional": [["Mo", 0.1862, 0.6918, 0.071], ["Te", 0.8538, 0.3602, 0.0003], ["Te", 0.8513, 0.3568, 0.1374], ["Mo", 0.3513, 0.0251, 0.0703], ["Te", 0.0199, 0.6912, 0.0024], ["Te", 0.0182, 0.6909, 0.1385], ["Mo", 0.184, 0.1891, 0.0698], ["Te", 0.8517, 0.8538, 0.0013], ["Te", 0.8524, 0.8606, 0.1378], ["Mo", 0.3524, 0.5248, 0.0725], ["Te", 0.0211, 0.1925, 0.0002], ["Te", 0.0173, 0.1904, 0.1368], ["Mo", 0.5187, 0.8593, 0.07], ["Te", 0.1892, 0.5265, 0.0034], ["Te", 0.183, 0.5234, 0.1389], ["Mo", 0.5194, 0.3569, 0.0711], ["Te", 0.1845, 0.0233, 0.0013], ["Te", 0.1844, 0.0244, 0.1382], ["Mo", 0.6858, 0.6905, 0.0714], ["Te", 0.352, 0.3569, 0.0043], ["Te", 0.3513, 0.3555, 0.1388], ["Mo", 0.854, 0.0249, 0.0671], ["Te", 0.5185, 0.6901, 0.0043], ["Te", 0.52, 0.6943, 0.1394], ["Mo", 0.6861, 0.194, 0.0675], ["Te", 0.3512, 0.8581, 0.0022], ["Te", 0.3522, 0.8596, 0.1386], ["Mo", 0.8522, 0.5243, 0.0702], ["Te", 0.5155, 0.1908, 0.0009], ["Te", 0.5207, 0.1902, 0.1384], ["Mo", 0.0188, 0.8578, 0.0704], ["Te", 0.6841, 0.5229, 0.0028], ["Te", 0.6861, 0.5238, 0.1394], ["Mo", 0.0188, 0.3581, 0.0694], ["Te", 0.6839, 0.0239, 1.0], ["Te", 0.6916, 0.0307, 0.1337], ["In", 0.6108, 0.2261, 0.8255], ["O", 0.4081, 0.583, 0.3236], ["O", 0.8074, 0.1021, 0.5374], ["In", 0.6936, 0.9822, 0.5978], ["O", 0.2133, 0.2487, 0.7054], ["O", 0.7184, 0.273, 0.2636], ["In", 0.8647, 0.5102, 0.6173], ["O", 0.3241, 0.7593, 0.6379], ["O", 0.8486, 0.518, 0.7001], ["O", 0.7116, 0.6671, 0.6742], ["La", 0.2093, 0.5904, 0.3372], ["O", 0.763, 0.5794, 0.4368], ["O", 0.5294, 0.7585, 0.7683], ["In", 0.7058, 0.0975, 0.2762], ["La", 0.1071, 0.0555, 0.4143], ["O", 0.029, 0.1598, 0.4726], ["In", 0.5637, 0.1314, 0.483], ["O", 0.9425, 0.962, 0.7117], ["In", 0.8656, 0.1493, 0.4316], ["O", 0.5155, 0.5356, 0.797], ["O", 0.9668, 0.2255, 0.7262], ["La", 0.8611, 0.3837, 0.3463], ["O", 0.731, 0.1698, 0.8499], ["O", 0.9364, 0.0841, 0.3749], ["O", 0.7748, 0.9306, 0.4542], ["In", 0.5626, 0.0484, 0.6932], ["O", 0.5139, 0.0557, 0.3065], ["O", 0.6673, 0.7024, 0.3746], ["O", 0.5156, 0.2814, 0.8764], ["O", 0.3454, 0.7474, 0.2743], ["In", 0.2812, 0.0753, 0.5316], ["In", 0.7783, 0.4733, 0.4972], ["In", 0.9009, 0.9977, 0.5196], ["O", 0.7701, 0.0282, 0.7802], ["O", 0.2529, 0.5266, 0.4204], ["O", 0.0569, 0.405, 0.5339], ["In", 0.3504, 0.4046, 0.7539], ["O", 0.2106, 0.2812, 0.3679], ["O", 0.467, 0.8233, 0.4033], ["O", 0.1708, 0.989, 0.8149], ["O", 0.0875, 0.4492, 0.891], ["O", 0.1941, 0.5312, 0.7149], ["O", 0.6702, 0.0701, 0.4478], ["In", 0.8572, 0.5652, 0.8112], ["O", 0.9526, 0.4262, 0.7869], ["In", 0.3161, 0.8942, 0.4274], ["In", 0.4771, 0.649, 0.3976], ["La", 0.089, 0.1024, 0.7777], ["In", 0.523, 0.7666, 0.2802], ["O", 0.3071, 0.7198, 0.8243], ["O", 0.8845, 0.1005, 0.2658], ["O", 0.305, 0.2049, 0.4603], ["O", 0.0462, 0.668, 0.8202], ["In", 0.2259, 0.0951, 0.2785], ["La", 0.0517, 0.0248, 0.6311], ["O", 0.0513, 0.5718, 0.3891], ["O", 0.5488, 0.8419, 0.5558], ["O", 0.7582, 0.5656, 0.8801], ["O", 0.4691, 0.1187, 0.5491], ["In", 0.3351, 0.177, 0.673], ["O", 0.2969, 0.2638, 0.8105], ["O", 0.4879, 0.1514, 0.6621], ["O", 0.2419, 0.904, 0.5763], ["In", 0.4388, 0.6152, 0.5375], ["O", 0.064, 0.0345, 0.3157], ["O", 0.9824, 0.4179, 0.6411], ["O", 0.591, 0.9315, 0.2296], ["O", 0.2914, 0.6561, 0.5352], ["O", 0.6725, 0.7375, 0.2614], ["O", 0.4426, 0.5115, 0.8929], ["La", 0.0311, 0.7787, 0.5343], ["In", 0.3726, 0.8419, 0.5622], ["O", 0.8131, 0.5951, 0.5613], ["O", 0.8286, 0.9261, 0.5997], ["In", 0.0175, 0.5169, 0.7143], ["In", 0.5376, 0.5027, 0.6487], ["O", 0.4325, 0.9205, 0.4903], ["O", 0.3782, 0.2059, 0.3268], ["O", 0.2372, 0.1699, 0.9129], ["La", 0.2397, 0.8579, 0.787], ["O", 0.6505, 0.9396, 0.6758], ["In", 0.189, 0.8218, 0.6491], ["O", 0.4666, 0.4429, 0.3973], ["In", 0.0467, 0.2179, 0.3194], ["In", 0.4761, 0.2698, 0.4156], ["In", 0.5853, 0.8805, 0.4749], ["La", 0.8321, 0.8894, 0.329], ["In", 0.2883, 0.3755, 0.4358], ["O", 0.063, 0.6511, 0.6016], ["O", 0.4604, 0.0845, 0.4129], ["O", 0.5598, 0.4439, 0.2905], ["O", 0.0508, 0.3878, 0.3133], ["O", 0.1962, 0.9835, 0.688], ["In", 0.1145, 0.3412, 0.6744], ["In", 0.8291, 0.0416, 0.7067], ["O", 0.9092, 0.3345, 0.4317], ["La", 0.1993, 0.321, 0.883], ["In", 0.5604, 0.2609, 0.2969], ["O", 0.1058, 0.7214, 0.7153], ["In", 0.9587, 0.6727, 0.4017], ["O", 0.4749, 0.3576, 0.7063], ["La", 0.9271, 0.759, 0.7107], ["O", 0.2304, 0.8225, 0.3591], ["In", 0.133, 0.5492, 0.8223], ["O", 0.4359, 0.0478, 0.8282], ["O", 0.2253, 0.274, 0.2643], ["O", 0.0821, 0.0202, 0.5411], ["O", 0.2696, 0.9804, 0.2412], ["O", 0.6379, 0.34, 0.3687], ["In", 0.5689, 0.4581, 0.8531], ["O", 0.6536, 0.41, 0.6359], ["In", 0.0695, 0.4894, 0.4605], ["In", 0.654, 0.3575, 0.7143], ["O", 0.3383, 0.435, 0.509], ["O", 0.6065, 0.317, 0.4781], ["O", 0.8478, 0.8024, 0.5181], ["In", 0.5845, 0.0158, 0.374], ["In", 0.3816, 0.3904, 0.3205], ["La", 0.1725, 0.2803, 0.5496], ["In", 0.8861, 0.2267, 0.8014], ["O", 0.5618, 0.7959, 0.8747], ["In", 0.1578, 0.55, 0.5918], ["O", 0.6786, 0.4121, 0.794], ["La", 0.5768, 0.9514, 0.8146], ["O", 0.9794, 0.5981, 0.4812], ["O", 0.7626, 0.1644, 0.3527], ["O", 0.7872, 0.3583, 0.56], ["In", 0.3799, 0.7039, 0.7067], ["O", 0.6514, 0.1979, 0.7458], ["In", 0.4258, 0.6379, 0.8327], ["O", 0.0271, 0.2017, 0.8343], ["O", 0.9662, 0.8052, 0.6233], ["In", 0.6719, 0.5306, 0.3583], ["O", 0.2792, 0.1866, 0.5982], ["In", 0.7676, 0.7308, 0.5925], ["In", 0.8943, 0.2699, 0.5804], ["In", 0.6338, 0.6766, 0.7454], ["O", 0.4465, 0.5682, 0.7004], ["O", 0.421, 0.893, 0.7336], ["In", 0.3336, 0.9042, 0.2932], ["O", 0.7973, 0.69, 0.7796], ["In", 0.6042, 0.2419, 0.5976], ["O", 0.1931, 0.931, 0.4696], ["O", 0.2389, 0.443, 0.6141], ["O", 0.6549, 0.9183, 0.325], ["O", 0.26, 0.4717, 0.8115], ["O", 0.0065, 0.1969, 0.6169], ["In", 0.3266, 0.1322, 0.8566], ["O", 0.855, 0.5863, 0.3363], ["O", 0.5687, 0.6045, 0.5836], ["O", 0.5535, 0.691, 0.4713], ["In", 0.757, 0.7474, 0.4483], ["O", 0.7014, 0.1508, 0.6255], ["O", 0.9425, 0.8358, 0.4049], ["H", 0.5193, 0.9332, 0.2156], ["H", 0.6458, 0.6485, 0.2602], ["H", 0.2324, 0.3051, 0.23], ["H", 0.9121, 0.1084, 0.231], ["H", 0.5518, 0.7895, 0.911], ["H", 0.7847, 0.6526, 0.8869], ["H", 0.0118, 0.4385, 0.9064], ["H", 0.4738, 0.553, 0.9251]]}, "structure_after_r2scan": {"lattice_angstrom": [[12.271, 0.0, 0.0], [-6.135, 10.627, 0.0], [0.0, 0.0, 26.373]], "sites_fractional": [["Mo", 0.2031, 0.739, 0.0779], ["Te", 0.8703, 0.4084, 0.0068], ["Te", 0.8693, 0.4046, 0.1453], ["Mo", 0.3692, 0.0718, 0.0778], ["Te", 0.0367, 0.7393, 0.0096], ["Te", 0.0355, 0.7365, 0.1468], ["Mo", 0.2006, 0.2344, 0.0763], ["Te", 0.8687, 0.9009, 0.0087], ["Te", 0.8664, 0.905, 0.1461], ["Mo", 0.3654, 0.5684, 0.0769], ["Te", 0.0362, 0.2377, 0.0077], ["Te", 0.0347, 0.2378, 0.1433], ["Mo", 0.5357, 0.9053, 0.076], ["Te", 0.203, 0.574, 0.0087], ["Te", 0.2, 0.5694, 0.1455], ["Mo", 0.5351, 0.4028, 0.0776], ["Te", 0.1998, 0.066, 0.0091], ["Te", 0.2017, 0.0717, 0.1455], ["Mo", 0.702, 0.7372, 0.0779], ["Te", 0.3669, 0.4009, 0.0099], ["Te", 0.3673, 0.4027, 0.1448], ["Mo", 0.8698, 0.0702, 0.0751], ["Te", 0.535, 0.7358, 0.0098], ["Te", 0.5321, 0.7355, 0.1439], ["Mo", 0.7037, 0.2439, 0.0748], ["Te", 0.3681, 0.9055, 0.0087], ["Te", 0.3712, 0.9061, 0.1451], ["Mo", 0.8704, 0.5712, 0.0772], ["Te", 0.5326, 0.2376, 0.0077], ["Te", 0.5374, 0.2384, 0.1458], ["Mo", 0.0336, 0.9025, 0.0789], ["Te", 0.7018, 0.5709, 0.0101], ["Te", 0.7028, 0.5703, 0.1459], ["Mo", 0.0346, 0.4055, 0.0757], ["Te", 0.7022, 0.0728, 0.0073], ["Te", 0.7066, 0.0789, 0.1407], ["In", 0.6039, 0.2164, 0.8224], ["O", 0.4072, 0.5732, 0.3213], ["O", 0.7964, 0.088, 0.5356], ["In", 0.6841, 0.9686, 0.5963], ["O", 0.208, 0.2374, 0.7027], ["O", 0.7245, 0.2688, 0.2622], ["In", 0.8596, 0.497, 0.6156], ["O", 0.3257, 0.7562, 0.6362], ["O", 0.8472, 0.5103, 0.6981], ["O", 0.7051, 0.6522, 0.6731], ["La", 0.2106, 0.5849, 0.3345], ["O", 0.7611, 0.5691, 0.4356], ["O", 0.5216, 0.7479, 0.7665], ["In", 0.7111, 0.0926, 0.2746], ["La", 0.1035, 0.0452, 0.4141], ["O", 0.0227, 0.1493, 0.4729], ["In", 0.5613, 0.121, 0.481], ["O", 0.9344, 0.949, 0.7097], ["In", 0.8626, 0.1413, 0.4304], ["O", 0.5096, 0.5258, 0.7952], ["O", 0.9601, 0.2081, 0.7224], ["La", 0.8617, 0.3759, 0.3444], ["O", 0.7245, 0.1602, 0.846], ["O", 0.9357, 0.0769, 0.3747], ["O", 0.7712, 0.919, 0.4529], ["In", 0.5535, 0.0356, 0.6923], ["O", 0.5166, 0.0494, 0.3023], ["O", 0.6647, 0.6917, 0.3734], ["O", 0.5072, 0.2679, 0.8732], ["O", 0.3518, 0.7413, 0.272], ["In", 0.2772, 0.0633, 0.5296], ["In", 0.774, 0.4615, 0.4957], ["In", 0.8937, 0.9858, 0.5189], ["O", 0.757, 0.0185, 0.776], ["O", 0.2595, 0.5216, 0.4176], ["O", 0.0512, 0.394, 0.532], ["In", 0.3446, 0.3951, 0.7518], ["O", 0.2112, 0.2709, 0.3673], ["O", 0.4645, 0.8147, 0.4014], ["O", 0.1651, 0.9796, 0.8116], ["O", 0.0895, 0.4449, 0.8932], ["O", 0.1913, 0.522, 0.7098], ["O", 0.6675, 0.0603, 0.4455], ["In", 0.8487, 0.5654, 0.8136], ["O", 0.9542, 0.4133, 0.784], ["In", 0.3136, 0.8817, 0.425], ["In", 0.474, 0.6405, 0.3956], ["La", 0.0837, 0.0931, 0.7743], ["In", 0.5283, 0.7579, 0.2788], ["O", 0.299, 0.7085, 0.8246], ["O", 0.8888, 0.0929, 0.2664], ["O", 0.3034, 0.1936, 0.4586], ["O", 0.0373, 0.6552, 0.8196], ["In", 0.2234, 0.0858, 0.277], ["La", 0.0469, 0.0147, 0.6292], ["O", 0.0553, 0.567, 0.3888], ["O", 0.5422, 0.8271, 0.5534], ["O", 0.7435, 0.5495, 0.881], ["O", 0.4652, 0.1086, 0.5463], ["In", 0.3308, 0.1658, 0.671], ["O", 0.2928, 0.2546, 0.8081], ["O", 0.4687, 0.1216, 0.6558], ["O", 0.2358, 0.892, 0.574], ["In", 0.4349, 0.6061, 0.5357], ["O", 0.0657, 0.025, 0.3178], ["O", 0.9758, 0.4043, 0.6395], ["O", 0.6051, 0.9253, 0.2294], ["O", 0.2844, 0.6442, 0.5329], ["O", 0.6765, 0.7264, 0.2611], ["O", 0.4357, 0.5034, 0.8911], ["La", 0.0258, 0.7668, 0.5331], ["In", 0.3674, 0.8307, 0.5597], ["O", 0.8076, 0.5823, 0.5602], ["O", 0.8207, 0.9145, 0.5991], ["In", 0.0157, 0.5089, 0.713], ["In", 0.5308, 0.4899, 0.6472], ["O", 0.4296, 0.9105, 0.4886], ["O", 0.3802, 0.1984, 0.323], ["O", 0.2325, 0.1653, 0.9103], ["La", 0.2342, 0.8463, 0.7866], ["O", 0.6368, 0.9224, 0.6738], ["In", 0.188, 0.8141, 0.6478], ["O", 0.4674, 0.4316, 0.3948], ["In", 0.0482, 0.2106, 0.3193], ["In", 0.474, 0.2574, 0.4119], ["In", 0.5824, 0.8706, 0.4726], ["La", 0.8323, 0.8817, 0.3291], ["In", 0.2916, 0.3682, 0.4338], ["O", 0.0591, 0.6403, 0.6016], ["O", 0.4572, 0.0726, 0.4103], ["O", 0.561, 0.4375, 0.288], ["O", 0.0517, 0.3808, 0.3131], ["O", 0.1874, 0.9727, 0.6856], ["In", 0.1073, 0.3288, 0.6716], ["In", 0.8176, 0.0247, 0.7037], ["O", 0.9083, 0.3275, 0.4304], ["La", 0.1917, 0.3107, 0.8814], ["In", 0.5629, 0.2551, 0.2932], ["O", 0.1033, 0.7134, 0.7142], ["In", 0.9573, 0.6635, 0.4013], ["O", 0.4697, 0.345, 0.7051], ["La", 0.9232, 0.7481, 0.7088], ["O", 0.2333, 0.8136, 0.3554], ["In", 0.125, 0.5372, 0.8231], ["O", 0.4287, 0.0356, 0.8261], ["O", 0.2206, 0.2643, 0.2643], ["O", 0.077, 0.0084, 0.539], ["O", 0.2613, 0.9667, 0.2397], ["O", 0.637, 0.3301, 0.3657], ["In", 0.556, 0.4439, 0.8519], ["O", 0.6473, 0.3955, 0.6349], ["In", 0.0693, 0.482, 0.4593], ["In", 0.6553, 0.3578, 0.7142], ["O", 0.3364, 0.4256, 0.5072], ["O", 0.6042, 0.3062, 0.4745], ["O", 0.842, 0.7906, 0.5175], ["In", 0.5824, 0.0078, 0.3713], ["In", 0.3817, 0.3817, 0.3181], ["La", 0.1694, 0.2697, 0.5466], ["In", 0.8799, 0.215, 0.7976], ["O", 0.5567, 0.784, 0.8731], ["In", 0.1518, 0.5376, 0.59], ["O", 0.677, 0.4072, 0.7936], ["La", 0.5686, 0.9398, 0.8151], ["O", 0.9762, 0.5878, 0.4806], ["O", 0.7627, 0.1578, 0.3515], ["O", 0.78, 0.3441, 0.5583], ["In", 0.3769, 0.6953, 0.7045], ["O", 0.6384, 0.1905, 0.7425], ["In", 0.4189, 0.6274, 0.8312], ["O", 0.0202, 0.1898, 0.8313], ["O", 0.959, 0.7938, 0.6216], ["In", 0.6706, 0.521, 0.3569], ["O", 0.2737, 0.1749, 0.5961], ["In", 0.7614, 0.7182, 0.5915], ["In", 0.8878, 0.2567, 0.578], ["In", 0.6271, 0.6672, 0.7437], ["O", 0.4417, 0.5574, 0.6985], ["O", 0.4134, 0.8814, 0.7337], ["In", 0.3365, 0.8966, 0.2895], ["O", 0.7924, 0.685, 0.7778], ["In", 0.5976, 0.227, 0.5969], ["O", 0.1891, 0.9172, 0.4676], ["O", 0.2346, 0.432, 0.6118], ["O", 0.6555, 0.9095, 0.3255], ["O", 0.2534, 0.4618, 0.809], ["O", 0.0031, 0.1864, 0.6126], ["In", 0.3194, 0.1215, 0.8546], ["O", 0.8549, 0.576, 0.3359], ["O", 0.5625, 0.5923, 0.5823], ["O", 0.5496, 0.6801, 0.4695], ["In", 0.7516, 0.7349, 0.4475], ["O", 0.6979, 0.1393, 0.6252], ["O", 0.9394, 0.8257, 0.4047], ["H", 0.5328, 0.9268, 0.2155], ["H", 0.6488, 0.637, 0.2613], ["H", 0.2232, 0.2962, 0.2305], ["H", 0.9159, 0.0972, 0.2317], ["H", 0.5543, 0.7742, 0.9095], ["H", 0.7676, 0.6276, 0.8982], ["H", 0.0192, 0.4402, 0.9114], ["H", 0.4628, 0.5379, 0.9246]]}, "definitions": "The barrier for holes is the channel's valence edge less the insulator's, and that for electrons is the insulator's conduction edge less the channel's. By our own rule, the glass's valence edge passes over one filled level for every 20 anions, which in oxides usually puts it 0.2 to 0.7 eV under the highest, and with nitrogen can put it further. Its conduction edge passes over up to as many empty levels that are spread over fewer than ten atoms.", "run_times": ["r²SCAN and HSE06 on the channel in our DFT code, 2 runs (3 to 12 atoms): 17 to 235 s each on 16 vCPUs (AMD EPYC, Intel Xeon).", "melt, quench and vibrations of the glass with PET-MAD, 6 runs (110 atoms): 834 to 1,153 s each on 4 vCPUs (Intel Xeon).", "r²SCAN relaxation of the glass in our DFT code, 6 runs (110 atoms): 163 to 472 s each on 16 vCPUs (AMD EPYC, Intel Xeon).", "levels of the glass in our DFT code, once with HSE06 and twice with dielectric-dependent PBE0, 6 runs (110 atoms): 335 to 518 s each on 16 vCPUs (AMD EPYC).", "melt and quench of the film with PET-MAD, 16 runs (162 atoms): 1,438 to 3,337 s each on 4 vCPUs (AMD EPYC, Intel Xeon).", "relaxation of the sheet on the film with PET-MAD and D3, 16 runs (198 atoms): 345 to 1,039 s each on 4 vCPUs (AMD EPYC, Intel Xeon).", "r²SCAN+rVV10 relaxation of the stack in our DFT code, 16 runs (198 atoms): 108 to 291 s each on 16 vCPUs (AMD EPYC, Intel Xeon)."]}